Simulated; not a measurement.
{"formula": "Co6RhPt", "space_group": "P-6m2", "property": "magnetic ground state among collinear orders", "method": {"name": "r²SCAN", "program": "dft", "known_error": "On metals of V to Ni other than oxides and halides in our tests, it told rightly whether a magnet has a net moment or is an antiferromagnet in 82 of 96, made strong magnets' net moments 14% too large on average, and gave moments to 13 of 22 that have no magnetic order. Its competing phases and elements may have used any of our builds. Put on one zero, their energies agreed within 0.13 meV per atom in nine of ten, but about one magnetic run in fifty ended in another state."}, "notes": ["The moments are spins alone, and a site's is that within a sphere whose radius is about 0.4 of its atom's shortest bond.", "A label such as Co1 counts that element's sites, in the structure's order.", "The values with spin–orbit coupling rest on a further run, with no atom moved and the spins started along c. All the others leave it out.", "Moments that are too large can reverse the polarisation's sign, as they do in iron.", "r²SCAN puts the magnetic metals Cr, Fe and Co too low in energy beside many of their compounds, so one that has been made can seem unstable, most of all where that element is among its competing phases.", "In our tests r²SCAN made most magnetic metals' net moments too large, a few by over half. A weak moment can be several times too large, and even a large one may not be real.", "The magnetic orders were compared without spin–orbit coupling, which is strong on Rh, and can change which is lowest."], "caution": "Some of these results are doubtful; see the notes after them.", "values": {"magnetic_order": "ferromagnetic", "kind_of_order_is_decided_in_this_method": true, "net_moment_μB_per_formula_unit": 12.5, "magnetisation_T": 1.54, "site_moments_μB": {"Co1": 2.05, "Co2": 2.03, "Rh": 0.79, "Pt": 0.38}, "spin_polarisation_at_fermi_level_percent": -66, "with_spin_orbit": {"sizes_of_spin_moments_μB": {"Co": 2.03, "Rh": 0.79, "Pt": 0.38}, "net_spin_moment_μB_per_formula_unit": 12.44}, "without_it_on_the_same_k_points": {"sizes_of_spin_moments_μB": {"Co": 2.04, "Rh": 0.79, "Pt": 0.38}, "net_spin_moment_μB_per_formula_unit": 12.45}, "list_of_orders": [{"order": "parallel spins", "energy_meV_per_magnetic_atom": 0}, {"order": "spins opposed in none of the Co1–Co1 pairs at 2.45 Å, none of the Co1–Co2 pairs at 2.49 Å and 1/3 of the Co2–Rh pairs at 2.57 Å (0.3 μB on Rh)", "energy_meV_per_magnetic_atom": 96}, {"order": "spins opposed in none of the Co1–Co1 pairs at 2.45 Å, half of the Co1–Co2 pairs at 2.49 Å and half of the Co2–Rh pairs at 2.57 Å (0.3 μB on Rh)", "energy_meV_per_magnetic_atom": 207}]}, "structure": {"cell": {"a": 5.166, "c": 4.09}, "sites": [["Co", "3j", 0.5085, 0.4915, 0], ["Co", "3k", 0.8261, 0.1739, 0.5], ["Rh", "1a", 0, 0, 0], ["Pt", "1d", "1/3", "2/3", 0.5]], "relaxed_in": "r²SCAN", "starting_structure": "a calculated one from the Alexandria database"}, "ground_state": {"method": "r²SCAN", "program": "dft", "energy_above_hull_meV_per_atom": 17}, "notes_on_the_results": {"notes": ["By their coarse meshes of k-points, the list's energies can be several meV off.", "The polarisation is averaged over about 0.1 eV, and is negative since it favours the minority spin.", "This is the lowest state found from 13 collinear starts. The list's distances and energies, per Co, are from rougher runs with fewer k-points, on the structure relaxed from parallel spins. With the two compared states relaxed and with the full k-points, the best other state lies 81 meV per Co higher. The list leaves out further states, from +316 up."]}}